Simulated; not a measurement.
{"formula": "Cr8O21", "space_group": "P-1", "property": "dielectric response", "method": {"name": "r²SCAN+U (U = 1 eV on Cr) finite displacements for the vibrations and the Born charges, by forces and Berry phases, and HSE06 perturbation theory for the electronic permittivity, at 0 K, in its magnetic order", "program": "dft", "known_error": "In our tests of this method on magnetic insulators in which HSE06 gave a value, most of them with a U, the electronic permittivity was typically 5% from the measured one (12 crystals, whose mean errors reached 10%), and the static one typically 7% (15, many measured at room temperature, whose mean errors reached 21%)."}, "notes": ["Perturbation theory here doesn't take r²SCAN with spin, so the electronic permittivity is HSE06's, on the same structure.", "The indices and the reflectance, at normal incidence, hold well below the gap and above the vibrations, and the polarisability is by Clausius and Mossotti's relation. A single permittivity is a mean over directions, and the single index and the reflectance follow from the mean electronic permittivity. The principal indices are listed lowest first, and the birefringence is their spread.", "Tensors have x along a and y in the plane of a and b, and a Born tensor is that of the atom at its site's listed position, with a row for each direction of the field. An element's sites are numbered in the structure's order.", "The listed frequencies are harmonic, at Γ and transverse, with each degenerate set given once, and a negative one is imaginary. Stability away from Γ wasn't calculated.", "The remaining notes are on the crystal's structure and ground state.", "In our tests on oxides, the gap in r²SCAN with a U missed measured ones by 0.5 eV on average, and was about as often too wide as too narrow.", "r²SCAN+U can choose the wrong magnetic order, or give one to a crystal that really has none."], "values": {"static_permittivity": null, "electronic_permittivity": 3.96, "ionic_permittivity": null, "refractive_index": 1.99, "principal_refractive_indices": [1.887, 2.013, 2.065], "birefringence": 0.178, "reflectance_below_the_gap": 0.11, "electronic_polarisability_Å3_per_formula_unit": 48.1, "static_permittivity_tensor": null, "electronic_permittivity_tensor": [[4.06, 0.01, -0.04], [0.01, 3.98, -0.34], [-0.04, -0.34, 3.84]], "born_charges_e": [{"site": "Cr1", "mean": 3.88, "tensor": [[3.96, 0.24, 0.01], [0.14, 2.97, -1.14], [-0.3, 0.02, 4.69]]}, {"site": "Cr2", "mean": 3.62, "tensor": [[3.85, 0.33, 0.18], [0.43, 4.07, -0.37], [0.21, -0.49, 2.93]]}, {"site": "Cr3", "mean": 4.1, "tensor": [[3.06, -0.43, 0.14], [-0.49, 5.1, -0.59], [-0.45, -2.05, 4.14]]}, {"site": "Cr4", "mean": 4.03, "tensor": [[4.75, -0.24, -0.38], [0, 4.19, 0.02], [0.26, 0.26, 3.16]]}, {"site": "O1", "mean": -2.49, "tensor": [[-1.68, 1.99, -0.35], [2.63, -4.85, 0.96], [-1.26, 2.36, -0.95]]}, {"site": "O2", "mean": -1.65, "tensor": [[-2.65, 0.59, -1.49], [0.53, -0.84, 0.53], [-1.39, 0.4, -1.47]]}, {"site": "O3", "mean": -1.66, "tensor": [[-3.15, 0.65, 1.47], [-0.13, -0.53, 0.04], [1.22, -0.43, -1.31]]}, {"site": "O4", "mean": -2.31, "tensor": [[-0.73, -0.49, 0.64], [-0.94, -1.95, 2.25], [1.4, 2.39, -4.25]]}, {"site": "O5", "mean": -0.84, "tensor": [[-0.34, 0.05, 0.19], [0.01, -0.32, -0.33], [0.37, -0.33, -1.85]]}, {"site": "O6", "mean": -0.76, "tensor": [[-0.2, 0.07, 0.02], [0.16, -1.67, 0], [0.04, -0.08, -0.42]]}, {"site": "O7", "mean": -1.58, "tensor": [[-0.6, 0.07, 0.02], [0.46, -3.79, -0.41], [-0.1, 0.22, -0.35]]}, {"site": "O8", "mean": -0.98, "tensor": [[-0.34, 0.22, 0.3], [0.2, -0.92, -0.8], [0.28, -0.61, -1.68]]}, {"site": "O9", "mean": -1.49, "tensor": [[-2.49, -0.72, -1.63], [-0.09, -0.6, -0.05], [-1.15, -0.42, -1.39]]}, {"site": "O10", "mean": -2.29, "tensor": [[-2.91, -1.01, 1.39], [-1.42, -2.81, 0.38], [0.72, -0.04, -1.17]]}, {"site": "O11", "mean": -0.8, "tensor": [[-1.37, -0.35, -0.67], [-0.19, -0.5, -0.02], [-0.47, -0.02, -0.54]]}], "infrared_active_frequencies_cm-1": [-26, 33, 48, 60, 99, 115, 121, 136, 150, 177, 188, 229, 235, 248, 279, 308, 323, 329, 336, 345, 349, 369, 383, 393, 398, 404, 416, 431, 436, 515, 554, 709, 759, 898, 919, 934, 941, 966, 1046, 1059, 1067, 1088], "permittivity_that_each_adds": null, "other_optical_frequencies_cm-1": [48, 59, 82, 95, 102, 114, 122, 138, 157, 165, 183, 198, 215, 231, 239, 259, 280, 302, 320, 355, 366, 379, 383, 388, 391, 411, 413, 426, 436, 489, 494, 577, 759, 878, 896, 916, 929, 951, 1053, 1068, 1069, 1079], "highest_polar_longitudinal_frequency_cm-1": 1097}, "structure": {"cell": {"a": 5.343, "b": 6.605, "c": 12.252, "alpha": 74.7, "beta": 89.04, "gamma": 77.05}, "sites": [["Cr", "2i", 0.1344, 0.3856, 0.2449], ["Cr", "2i", 0.2059, 0.166, 0.6012], ["Cr", "2i", 0.2362, 0.763, 0.0246], ["Cr", "2i", 0.3658, 0.6379, 0.5758], ["O", "1a", 0, 0, 0], ["O", "2i", 0.062, 0.7263, 0.4763], ["O", "2i", 0.1528, 0.5826, 0.703], ["O", "2i", 0.1156, 0.5503, 0.1061], ["O", "2i", 0.1485, 0.1429, 0.7288], ["O", "2i", 0.2373, 0.1447, 0.2455], ["O", "2i", 0.3353, 0.931, 0.5791], ["O", "2i", 0.3173, 0.7122, 0.9094], ["O", "2i", 0.3293, 0.4529, 0.3238], ["O", "2i", 0.4145, 0.3395, 0.5582], ["O", "2i", 0.4774, 0.7851, 0.087]], "relaxed_in": "r²SCAN+U (U = 1 eV on Cr)", "starting_structure": "a calculated one from the Materials Project"}, "ground_state": {"method": "r²SCAN+U", "program": "dft", "energy_above_hull_meV_per_atom": 38, "magnetic_order": "antiferromagnetic"}, "notes_on_the_results": {"notes": ["The static permittivity is too unsure to count as a result. A polar vibration, at 26i cm⁻¹, is too near zero to tell whether the crystal would distort, since for such a vibration a real frequency under 31 cm⁻¹ can't be told from an imaginary one. From the electrons and the real vibrations alone, the static permittivity would be principal values of 5.34, 6.74 and 8.00, with a mean of 6.69.", "The lowest optical vibration's kinetic energy is 92% O, and the highest one's 70% O and 30% Cr.", "By site, the lowest vibration's kinetic energy is 44% O11, 31% O1 and 14% O8.", "The structure's symmetry forbids piezoelectricity.", "For comparison, the crystal was relaxed again and calculated wholly in PBEsol, with a U of 2.8 eV on Cr. Its volume there is 3.0% larger. Its gap on the k-mesh is then 1.42 eV. That gives a mean electronic permittivity of 4.68 and no firm static one, with the lowest vibration at 35i cm⁻¹. That relaxation, and any run in PBEsol with phonons or Berry phases, count in this record's times, but not in its values."]}, "run_times": {"this_property": ["r²SCAN+U finite-difference Γ-point phonons with their ground state (58 atoms, 24 k-points, spin-polarised): 2.3 h on 16 vCPUs (AMD EPYC).", "r²SCAN+U single point with Berry-phase polarisation, 88 runs (58 atoms, 45 k-points, spin-polarised): 91 s to 3.5 min each on 16 vCPUs (AMD EPYC), summing to 3.4 h.", "HSE06 single point (58 atoms, 6 k-points, spin-polarised): 2.3 min on 16 vCPUs (AMD EPYC).", "HSE06 DFPT permittivity and Born charges with their ground state (58 atoms, 6 k-points, further k-points of its own for the field's response, spin-polarised): 24 min on 32 vCPUs (AMD EPYC).", "PBEsol+U single point (58 atoms, 16 k-points, spin-polarised): 56 s on 4 vCPUs (AMD EPYC).", "PBEsol+U single point (58 atoms, 60 k-points, spin-polarised): 4 s on one H100 GPU.", "PBEsol+U relaxation (58 atoms, 16 k-points, spin-polarised, 11 steps): 6 s on one H100 GPU.", "PBEsol+U single point with band energies (58 atoms, 60 k-points, bands at 87 k-points, spin-polarised): 7 s on one H100 GPU.", "PBEsol+U single point with band energies, 2 runs (58 atoms, 60 k-points, spin-polarised): 84 s (bands at 82 k-points) and 2.5 min (bands at 15 k-points) on 16 vCPUs.", "PBEsol+U DFPT Γ-point phonons, permittivity and Born charges with their ground state (58 atoms, 32 k-points, further k-points of its own for the field's response, spin-polarised): 45 min on 16 vCPUs (AMD EPYC).", "Together these used 117 vCPU-hours and 17 s of an H100."]}}